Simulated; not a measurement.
{"formula": "Zr2CoZn3", "space_group": "R-3m", "property": "optical response and colour of a metal", "method": {"name": "r²SCAN", "program": "dft", "known_error": "In our tests on 21 metals, its reflectance near 633 nm missed the measured one by 4 percentage points in the median, but by 19 to 28 in copper, TiN and AuAl₂, and in an earlier test by 38 in VN."}, "notes": ["The spectrum is that of independent particles, without local fields or spin–orbit coupling. The free electrons' damping isn't calculated, but taken as 0.1 eV. The transitions between bands are smeared by 0.1 eV, and their lifetimes, which would smooth peaks and dips, are left out.", "A reflectance is a flat surface's at normal incidence, and the colour is that of its mirror reflection in daylight. They and ε are means over polarisations. The film is free-standing and has that mean ε, and the sunlight is AM1.5G. The sphere is far smaller than the wavelength, and a value for a range is a mean over photon energy.", "These are the figures of the magnetic order that is given, and can change much with that order. The plasma energy and colour can be far off if the moments are false.", "The lowest plasmon is taken as the first energy at which ε₁ rises through zero with an ε₂ under 2, or under 5 if that zero is sharp. The strongest peak of energy loss can lie far higher. Over 8 eV ε₁ often grazes zero, so the plasmon can be many eV wide, and another zero could have counted. Its energy hasn't been tested against measurement.", "The remaining notes are on the crystal's structure and ground state.", "r²SCAN puts the magnetic metals Cr, Fe and Co too low in energy beside many of their compounds, so one that has been made can seem unstable, most of all where that element is among its competing phases.", "r²SCAN can give a metal moments that are too large, or that the real one lacks, and can choose the wrong order."], "values": {"unscreened_plasma_energy_of_free_electrons_eV": 3.84, "least_unscreened_plasma_energy_over_polarisations_eV": 3.6, "polarisation_of_plasmon_and_onset": "along c", "lowest_plasmon_eV": 15.1, "interband_onset_eV": null, "reflectance_percent": {"450 nm": 47, "550 nm": 53, "633 nm": 59, "650 nm": 60}, "permittivity_at_633_nm": {"ε1": -5.5, "ε2": 18}, "interband_ε2": {"0.5 eV": 51, "0.75 eV": 45, "1 eV": 42, "1.25 eV": 36, "1.5 eV": 30, "2 eV": 17, "3 eV": 13, "5 eV": 6.5}, "plasmonic_quality_−ε1/ε2_at_633_nm": 0.31, "colour_CIELAB": {"L*": 78, "a*": 2, "b*": 6, "C*": 6}, "sunlight_absorbed_by_an_opaque_piece_percent": 41, "daylight_through_a_10_nm_film_percent": 27, "width_of_hyperbolic_range_eV": 0.0, "absorption_of_a_small_sphere_in_water_um2_per_um3": {"400 to 700 nm": 17, "700 to 1350 nm": 4.5}, "mean_interband_ε2_from_800_to_2500_nm": 40}, "structure": {"cell": {"a": 5.111, "c": 12.718}, "sites": [["Zr", "6c", 0, 0, 0.3744], ["Co", "3a", 0, 0, 0], ["Zn", "9d", 0.5, 0, 0.5]], "relaxed_in": "r²SCAN", "starting_structure": "a calculated one from the Alexandria database"}, "ground_state": {"method": "r²SCAN", "program": "dft", "energy_above_hull_meV_per_atom": 48, "magnetic_order": "ferrimagnetic"}, "notes_on_the_results": {"notes": ["The free electrons' plasma energy is 3.84 eV (3.6 across c and 4.3 along c). The plasmon is given for light polarised along c, where the crystal conducts best. That polarisation's ε₁ first rises through zero at 0.84 eV, but with an ε₂ of 40 that is too damped to count as a plasmon. The lowest zero that is sharp, or has little loss, is the plasmon at 15.10 eV.", "Up to 8 eV, the mean ε₂ of the transitions between bands has a local peak of 9.8 at 6.2 eV. For light polarised along c, the ε₂ of the transitions between bands is already over 1 at 0.3 eV, the lowest energy that is looked at, so no onset is given. A clear window, in which it stays under 1 just above the plasmon, is looked for only where the plasmon lies under 5 eV.", "At 633 nm, depending on the polarisation, it reflects 56% across c and 63% along c, a contrast of 7 points.", "Between 0.5 and 5 eV, a small sphere of it in water absorbs with its most prominent peak at 4.88 eV, where its cross-section for each volume is 63 μm² per μm³ and ε is −0.31 + 6.3i. The sphere's plasmon needs ε₁ near −3.5 and a small ε₂.", "From 2.66 eV to 3.24 eV, ε₁ is negative for one polarisation and positive for another, and that is the widest of several such stretches. But to count as hyperbolic it has to be larger in size than ε₂ in both, and no such range is 0.05 eV wide. Within that stretch it comes nearest at 2.88 eV, where ε is 1.0 + 13i across c and −2.3 + 14i along c."]}, "run_times": {"this_property": ["r²SCAN single point with independent-particle optics (6 atoms, 1,024 k-points, 86 bands, k·p interpolation between the k-points, spin-polarised): 2.1 min on 4 vCPUs (Intel Xeon)."]}}